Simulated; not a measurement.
{"formula": "LaEu2TaO6", "space_group": "C2/m", "property": "refractive index and optical absorption", "method": {"name": "r²SCAN by independent particles, moved to HSE06's gap, without excitons, local fields, phonons or spin–orbit coupling", "program": "dft", "known_error": "In our test on PbTe, whose gap spin–orbit coupling nearly closes, this method falsely made it a solar cell of 28% efficiency."}, "notes": ["Spin–orbit coupling, which is left out, may change the gap and this spectrum.", "The onsets share the error of HSE06's gap. In our tests on three rock-salt chalcogenides of divalent europium, HSE06's gap was 1 to 1.5 eV narrower than the measured one, and we have no test on its other compounds.", "The remaining notes are on the crystal's structure and ground state.", "r²SCAN can make the volume of a compound of divalent Eu 5% too small.", "r²SCAN puts europium's filled 4f states too high, so the real gap may be much wider than r²SCAN's.", "The ground state's two gaps alone don't show whether spin–orbit coupling has inverted the bands.", "With spin–orbit coupling a gap in r²SCAN is usually too narrow, unless the bands are inverted, so it needn't be nearer the real one than the gap without.", "r²SCAN can choose the wrong magnetic order, or give one to a crystal that really has none."], "caution": "Some of these results are doubtful; see the notes after them.", "structure": {"cell": {"a": 10.128, "b": 5.934, "c": 5.993, "beta": 123.63}, "sites": [["La", "2a", 0, 0, 0], ["Eu", "4i", 0.2458, 0, 0.72], ["Ta", "2d", 0, 0.5, 0.5], ["O", "4i", 0.2803, 0, 0.1635], ["O", "8j", 0.0689, 0.265, 0.3461]], "relaxed_in": "r²SCAN", "starting_structure": "a calculated one from the Alexandria database"}, "values": {"refractive_index_at_long_wavelengths": 2.18, "electronic_permittivity": 4.76, "refractive_index_at_589_nm": 2.46, "refractive_index_at_589_nm_by_polarisation": {"at 13° from c": 2.42, "along b": 2.46, "at 20° from a": 2.5}, "birefringence_at_long_wavelengths": 0.016, "birefringence_at_589_nm": 0.079, "abbe_number": null, "onset_of_direct_absorption_at_1_per_μm_eV": 2.07, "onset_above_band_gap_eV": 0.07, "onset_of_direct_absorption_at_10_per_μm_eV": 2.68, "direct_absorption_at_589_nm_per_μm": 1.7, "efficiency_of_an_ideal_solar_cell_0.5_μm_thick_by_direct_absorption_percent": 20.4}, "ground_state": {"method": "r²SCAN", "program": "dft", "energy_above_hull_meV_per_atom": 58, "magnetic_order": "ferromagnetic", "kind_of_order_is_decided_in_this_method": false}, "notes_on_the_results": {"notes": ["Spin–orbit coupling takes much of r²SCAN's gap, so this spectrum, which lacks it, may be far from the real one.", "Every transition is moved up by 1.67 eV, which makes the least direct gap 2.01 eV, as in HSE06. The band gap in HSE06 is 1.99 eV, and without phonons nothing is absorbed between the two.", "The transition across r²SCAN's least direct gap, at Γ, is weak: its Kane energy 2|p|²/m is 0.02 eV, as a mean over polarisations. That is summed over the 2 transitions within about 0.03 eV of the lowest. No transition at that point up to 3.0 eV higher has a mean Kane energy of 1 eV.", "The polarisations' onsets lie close together: their spread, from where one reaches 1 per μm to where all do, is 0.08 eV.", "Up to 9 eV, the mean ε₂, smoothed by 0.1 eV, has peaks of 3.4 at 3.0 eV, 1.5 at 4.0 eV, 0.62 at 5.6 eV and 6.4 at 7.7 eV.", "Light of 589 nm lies above the direct gap, so the index there is the real part of a complex one, which we haven't tested and which can change fast with the wavelength. The mean index rises by 0.1804 from 656 to 486 nm, for an Abbe number of 8.1, which doesn't count, since the crystal absorbs at or near those wavelengths.", "Sunlight (AM1.5G) offers 14.8 mA/cm² above the band gap of 1.99 eV, of which a film 500 nm thick on a mirror, with no reflection at its front, absorbs 13.1. With only the radiative loss of a perfect absorber with that gap, a film's efficiency would be 20.4%. That is as uncertain as the absorption near the edge.", "The shift exceeds the gap that it corrects, so the strength of the absorption near the edge is uncertain. Where that absorption is strong, the index is uncertain too, even at long wavelengths. In a magnet one shift for all transitions is crude, and those within an ion's own shell, which colour many such crystals, are missing. r²SCAN misplaces the f levels of La and Eu, so the transitions from or to them are unreliable.", "The remaining notes are on the crystal's structure and ground state.", "Another structure of this formula, one built by analogy with a form of Ca₂LaTaO₆, in space group Pc, lies 29 meV per atom below the crystal.", "Going by its formulas, the lowest mixture of competing phases holds more trivalent Eu than the crystal does. r²SCAN binds that ion too weakly, and so puts the crystal too low against that mixture.", "The magnetic order is undecided, since the lowest states are too close to rank with confidence.", "The gap depends on the order: in r²SCAN and on the same k-points, another state, with opposed spins and no net moment, has a gap that is 0.13 eV wider."]}, "run_times": {"this_property": ["HSE06 single point with band energies (10 atoms, 48 k-points, bands at 5 k-points, spin-polarised): 26 s on 16 vCPUs (Intel Xeon).", "r²SCAN single point with independent-particle optics (10 atoms, 294 k-points, 127 bands, k·p interpolation between the k-points, spin-polarised): 78 s on 16 vCPUs (Intel Xeon).", "r²SCAN single point with independent-particle optics (10 atoms, 294 k-points, 1 k-point for the optics, 54 empty bands, spin-polarised): 62 s on 16 vCPUs (Intel Xeon).", "Together these used 44 vCPU-minutes."]}}